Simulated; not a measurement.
{"formula": "VBO3", "space_group": "R-3c", "property": "each d shell's own U and V, and the gap and moments with them", "method": {"name": "linear response for U and V, starting from the crystal as relaxed in r²SCAN+U (U = 1 eV on V)", "program": "dft", "settings": {"element": "V"}, "run_in": "PBEsol+U+V", "as_run": ["The DFT code calculated U and V by linear response in PBEsol, in the ground state's magnetic order and with no atom moved, and repeated that until they were self-consistent."], "by_quantity": ["band gap, spin moment of V: PBEsol with its own U and V"], "in_general": "U, the repulsion within a d shell, and V, that with the ligands' p shells, come from their occupations' response to shifted levels, self-consistently in PBEsol, on the ground state's structure and magnetic order. A U belongs to its functional and orbitals, here the 2+ ions'. Gaps missed measured ones by 0.7 eV on average. A 3d oxide's valence top can be falsely O p, as in LiCoO₂. The DFT code calculates the states, their responses and each U and V. Our own scripts take means, gaps and orbitals' shares from its outputs, and the middle of any V that it gives only as a range.", "caveats": ["U and V are calculated, but the orbitals on which they act were chosen here partly for giving gaps nearer to some measured ones, perhaps including this crystal's."]}, "notes": ["The DFT code calculated U and V by linear response in PBEsol, in the ground state's magnetic order and with no atom moved, and repeated that until they were self-consistent."], "structure": {"cell": {"a": 4.628, "c": 14.55}, "sites": [["V", "6b", 0, 0, 0], ["B", "6a", 0, 0, 0.25], ["O", "18e", 0.2976, 0, 0.25]], "relaxed_in": "r²SCAN+U (U = 1 eV on V)", "starting_structure": "a measured one from the Crystallography Open Database"}, "values": {"mean_U_by_linear_response_in_eV": 6.07, "mean_V_to_the_ligands_by_linear_response_in_eV": 1.03, "band_gap_by_PBEsol+U+V_in_eV": 3.46, "largest_moment_of_an_atom_by_PBEsol+U+V_in_μB": 1.61, "d_share_of_the_valence-band_top_by_PBEsol+U+V_in_%": 28}, "notes_on_the_results": {"notes": ["U: V 6.07 eV. V: V–O 1.03 eV at 2.03 Å.", "Raising the d levels of one V atom drives electrons out of its shell at 0.189 per eV with the potential held, and at 0.0933 once the other electrons have responded. U is roughly the difference of those two rates' reciprocals.", "Occupations of the natural d orbitals, out of 1: V, 3.03 electrons, majority 0.99 × 2, 0.23 × 2, 0.10 and minority 0.18 × 2, 0.07, 0.03 × 2.", "Band gap: U and V give 3.46 eV, the same U alone gives 3.27 eV, and plain PBEsol gives none.", "Moments within atomic spheres, with U and V, with the same U alone and with neither, in turn: V 1.61, 1.61 and 1.58 μB.", "Within 0.3 eV of the k-mesh's band edges, the valence band is 69% O p and 28% V d, and the conduction band 91% V d and 6% O p. Here d is counted on the 2+ ions' orbitals. So large a U sinks the filled d levels too far: the top came out mostly O p even in oxides whose real top is a 3d shell's, such as LiCoO₂, so this can't show whether the real top is d or p.", "The valence band's top has the majority spin, by 0.49 eV, and the conduction band's bottom has the majority spin, by 1.44 eV."]}, "run_times": {"this_calculation": ["PBEsol+U+V self-consistent Hubbard parameters by DFPT with ground states and bands (10 atoms, 3×3×3 k-mesh, 9-point q-mesh, spin-polarised): 87 s on 4 vCPUs (AMD EPYC)."]}}